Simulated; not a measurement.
{"material": "amorphous Si₀.₇La₀.₃O₁.₈₅ on GaN", "family": "amorphous insulators on GaN and silicon carbide", "design": {"channel": "GaN", "host": "Si", "guest": "La", "share": 0.3, "nitrogen": 0}, "what": "one periodic stack of amorphous Si₀.₇La₀.₃O₁.₈₅ and GaN(0001), with two interfaces", "formula": "Ga120La12H18N120O83Si28", "method": "Quenched from the melt with the learned potential PET-MAD, and partly relaxed in r²SCAN with the channel's inner planes held. The barriers use this stack's line-up, HSE06 edges for the channel, and dielectric-dependent PBE0 edges for the vibrating glass. The channel is two mirrored halves, whose backs are capped with hydrogen and face each other across a gap.", "check_against_measurements": {"summary": "Barriers for holes were compared with 18 photoemission values from three groups, mostly of simple oxides on GaN. A change of insulator within one group's values was 0.63 eV off, against 1.03 eV for predicting no change, but among the metal oxides alone it was hardly better than predicting no change. Barriers for electrons failed the same check (1.6 eV off, no better than no change), and oxynitrides, the interface's own dipole and the other properties are unchecked.", "properties": {"barrier for holes": {"bar": "missed, with an error in a change of 0.63 eV, where 0.5 was allowed and predicting no change gives 1.03", "least_change_taken_as_resolved": "0.65 eV"}}, "failed": {"barrier for electrons": "an error in a change of 1.63 eV, against a bar of 0.50 and 1.60 for predicting no change"}}, "known_limit": "Against 12 measured cases on GaN and SiC, ten of this method's conduction edges were within about 0.8 eV, as often high as low. MgO's was about 3 eV too low, and that of an oxide of Al and Ti 1.5 eV too high. So a change in the barrier for electrons between insulators was no better than predicting none.", "caveats": ["By our own rule, a cell is partly crystallised if its cations' strongest Bragg peak is over half a perfect crystal's. Glassy ones have 0.15 to 0.4 of it, and some lie between.", "The hybrid's gaps of these glasses can miss those of real films by about 2 eV either way. Silica's is 9.9 eV against a measured 8.9 (Afanas'ev and Stesmans, 2000), and MgO's barriers on GaN are 2.3 eV for holes and 0.1 for electrons, against a measured 1.2 and 2.8 (Supardan and colleagues, 2019)."], "against_photoemission": "This very pair wasn't compared. In the check's SiO₂ on GaN, the barrier for holes is within 0.1 eV of the median of 2 series of measurements (whose values span 1.2 eV). This design may miss by another amount.", "quench_ps": 13.8, "partly_crystallised": false, "strongest_bragg_peak_of_the_cations": 0.217, "barriers_ev": {"electrons": 3.768, "holes": 0.978}, "r2scan_gap_at_one_k_point_ev": 1.657, "largest_force_left_ev_angstrom": 0.109, "structure_from_learned_potential": {"lattice_angstrom": [[9.567, 5.524, 0.0], [-9.567, 5.524, 0.0], [0.0, 0.0, 46.974]], "sites_fractional": [["Ga", 0.9967, 0.4957, 0.5945], ["Ga", 0.1755, 0.8363, 0.6004], ["Ga", 0.9997, 0.9949, 0.6022], ["Ga", 0.1635, 0.3325, 0.5968], ["Ga", 0.33, 0.6607, 0.5937], ["Ga", 0.3335, 0.166, 0.5959], ["Ga", 0.4987, 0.496, 0.5959], ["Ga", 0.6588, 0.831, 0.5948], ["Ga", 0.5011, 0.0023, 0.5954], ["Ga", 0.6639, 0.3301, 0.5936], ["Ga", 0.8352, 0.6636, 0.5985], ["Ga", 0.8323, 0.1646, 0.5964], ["N", 0.1629, 0.6659, 0.5842], ["N", 0.3321, 0.999, 0.5831], ["N", 0.1623, 0.1623, 0.5853], ["N", 0.3323, 0.4938, 0.5822], ["N", 0.4946, 0.8328, 0.5816], ["N", 0.4994, 0.3309, 0.5814], ["N", 0.6687, 0.6659, 0.5844], ["N", 0.8334, 0.9964, 0.585], ["N", 0.6682, 0.1663, 0.5825], ["N", 0.8311, 0.4984, 0.5826], ["N", 0.0041, 0.8308, 0.5862], ["N", 0.9972, 0.3309, 0.5818], ["Ga", 0.166, 0.6678, 0.542], ["Ga", 0.3325, 0.9994, 0.5418], ["Ga", 0.1653, 0.1654, 0.5429], ["Ga", 0.333, 0.4983, 0.5412], ["Ga", 0.4996, 0.8337, 0.5408], ["Ga", 0.4994, 0.3328, 0.5408], ["Ga", 0.6674, 0.6662, 0.5422], ["Ga", 0.8347, 0.9999, 0.5426], ["Ga", 0.6672, 0.1664, 0.5411], ["Ga", 0.8332, 0.5005, 0.5413], ["Ga", 0.0013, 0.8337, 0.5435], ["Ga", 0.9998, 0.3328, 0.5411], ["N", 0.0, 0.5, 0.5284], ["N", 0.1667, 0.8333, 0.5284], ["N", 0.0, 0.0, 0.5284], ["N", 0.1667, 0.3333, 0.5284], ["N", 0.3333, 0.6667, 0.5284], ["N", 0.3333, 0.1667, 0.5284], ["N", 0.5, 0.5, 0.5284], ["N", 0.6667, 0.8333, 0.5284], ["N", 0.5, 0.0, 0.5284], ["N", 0.6667, 0.3333, 0.5284], ["N", 0.8333, 0.6667, 0.5284], ["N", 0.8333, 0.1667, 0.5284], ["Ga", 0.0, 0.5, 0.4867], ["Ga", 0.1667, 0.8333, 0.4867], ["Ga", 0.0, 0.0, 0.4867], ["Ga", 0.1667, 0.3333, 0.4867], ["Ga", 0.3333, 0.6667, 0.4867], ["Ga", 0.3333, 0.1667, 0.4867], ["Ga", 0.5, 0.5, 0.4867], ["Ga", 0.6667, 0.8333, 0.4867], ["Ga", 0.5, 0.0, 0.4867], ["Ga", 0.6667, 0.3333, 0.4867], ["Ga", 0.8333, 0.6667, 0.4867], ["Ga", 0.8333, 0.1667, 0.4867], ["N", 0.1667, 0.6667, 0.4731], ["N", 0.3333, 1.0, 0.4731], ["N", 0.1667, 0.1667, 0.4731], ["N", 0.3333, 0.5, 0.4731], ["N", 0.5, 0.8333, 0.4731], ["N", 0.5, 0.3333, 0.4731], ["N", 0.6667, 0.6667, 0.4731], ["N", 0.8333, 1.0, 0.4731], ["N", 0.6667, 0.1667, 0.4731], ["N", 0.8333, 0.5, 0.4731], ["N", 0.0, 0.8333, 0.4731], ["N", 1.0, 0.3333, 0.4731], ["Ga", 0.1667, 0.6667, 0.4314], ["Ga", 0.3333, 1.0, 0.4314], ["Ga", 0.1667, 0.1667, 0.4314], ["Ga", 0.3333, 0.5, 0.4314], ["Ga", 0.5, 0.8333, 0.4314], ["Ga", 0.5, 0.3333, 0.4314], ["Ga", 0.6667, 0.6667, 0.4314], ["Ga", 0.8333, 1.0, 0.4314], ["Ga", 0.6667, 0.1667, 0.4314], ["Ga", 0.8333, 0.5, 0.4314], ["Ga", 0.0, 0.8333, 0.4314], ["Ga", 1.0, 0.3333, 0.4314], ["N", 0.0, 0.5, 0.4178], ["N", 0.1667, 0.8333, 0.4178], ["N", 0.0, 0.0, 0.4178], ["N", 0.1667, 0.3333, 0.4178], ["N", 0.3333, 0.6667, 0.4178], ["N", 0.3333, 0.1667, 0.4178], ["N", 0.5, 0.5, 0.4178], ["N", 0.6667, 0.8333, 0.4178], ["N", 0.5, 0.0, 0.4178], ["N", 0.6667, 0.3333, 0.4178], ["N", 0.8333, 0.6667, 0.4178], ["N", 0.8333, 0.1667, 0.4178], ["Ga", 0.0, 0.5, 0.3761], ["Ga", 0.1667, 0.8333, 0.3761], ["Ga", 0.0, 0.0, 0.3761], ["Ga", 0.1667, 0.3333, 0.3761], ["Ga", 0.3333, 0.6667, 0.3761], ["Ga", 0.3333, 0.1667, 0.3761], ["Ga", 0.5, 0.5, 0.3761], ["Ga", 0.6667, 0.8333, 0.3761], ["Ga", 0.5, 0.0, 0.3761], ["Ga", 0.6667, 0.3333, 0.3761], ["Ga", 0.8333, 0.6667, 0.3761], ["Ga", 0.8333, 0.1667, 0.3761], ["N", 0.1667, 0.6667, 0.3625], ["N", 0.3333, 1.0, 0.3625], ["N", 0.1667, 0.1667, 0.3625], ["N", 0.3333, 0.5, 0.3625], ["N", 0.5, 0.8333, 0.3625], ["N", 0.5, 0.3333, 0.3625], ["N", 0.6667, 0.6667, 0.3625], ["N", 0.8333, 1.0, 0.3625], ["N", 0.6667, 0.1667, 0.3625], ["N", 0.8333, 0.5, 0.3625], ["N", 0.0, 0.8333, 0.3625], ["N", 1.0, 0.3333, 0.3625], ["H", 0.3333, 1.0, 0.3408], ["H", 0.1667, 0.1667, 0.3408], ["H", 0.3333, 0.5, 0.3408], ["H", 0.5, 0.8333, 0.3408], ["H", 0.6667, 0.6667, 0.3408], ["H", 0.6667, 0.1667, 0.3408], ["H", 0.8333, 0.5, 0.3408], ["H", 0.0, 0.8333, 0.3408], ["H", 1.0, 0.3333, 0.3408], ["Ga", 0.0039, 0.5006, 0.0034], ["Ga", 0.1683, 0.8319, 0.0061], ["Ga", 0.0038, 0.0054, 0.0032], ["Ga", 0.1713, 0.3348, 0.0021], ["Ga", 0.3343, 0.6582, 0.9977], ["Ga", 0.3351, 0.167, 0.0007], ["Ga", 0.5082, 0.5028, 0.9995], ["Ga", 0.6755, 0.834, 0.0002], ["Ga", 0.4969, 0.9909, 0.9941], ["Ga", 0.6741, 0.3369, 0.0019], ["Ga", 0.8349, 0.6655, 0.9997], ["Ga", 0.8334, 0.1661, 0.9998], ["N", 0.1749, 0.669, 0.0144], ["N", 0.3379, 0.999, 0.0124], ["N", 0.1709, 0.1689, 0.0154], ["N", 0.3392, 0.4987, 0.0141], ["N", 0.5014, 0.8296, 0.0105], ["N", 0.503, 0.3325, 0.0131], ["N", 0.6725, 0.6681, 0.0144], ["N", 0.837, 0.0034, 0.0154], ["N", 0.6613, 0.1595, 0.0117], ["N", 0.8376, 0.5029, 0.0164], ["N", 0.0028, 0.8362, 0.0134], ["N", 0.002, 0.3306, 0.014], ["Ga", 0.1684, 0.6659, 0.0562], ["Ga", 0.3364, 0.0016, 0.0553], ["Ga", 0.1674, 0.1674, 0.0563], ["Ga", 0.3349, 0.5004, 0.0553], ["Ga", 0.5001, 0.8332, 0.0536], ["Ga", 0.5007, 0.3342, 0.0551], ["Ga", 0.6674, 0.6669, 0.0554], ["Ga", 0.8331, 0.0005, 0.056], ["Ga", 0.6654, 0.1647, 0.0543], ["Ga", 0.8334, 0.5006, 0.0565], ["Ga", 0.9986, 0.8329, 0.056], ["Ga", 0.9997, 0.3318, 0.0556], ["N", 0.0, 0.5, 0.0689], ["N", 0.1667, 0.8333, 0.0689], ["N", 0.0, 0.0, 0.0689], ["N", 0.1667, 0.3333, 0.0689], ["N", 0.3333, 0.6667, 0.0689], ["N", 0.3333, 0.1667, 0.0689], ["N", 0.5, 0.5, 0.0689], ["N", 0.6667, 0.8333, 0.0689], ["N", 0.5, 0.0, 0.0689], ["N", 0.6667, 0.3333, 0.0689], ["N", 0.8333, 0.6667, 0.0689], ["N", 0.8333, 0.1667, 0.0689], ["Ga", 0.0, 0.5, 0.1106], ["Ga", 0.1667, 0.8333, 0.1106], ["Ga", 0.0, 0.0, 0.1106], ["Ga", 0.1667, 0.3333, 0.1106], ["Ga", 0.3333, 0.6667, 0.1106], ["Ga", 0.3333, 0.1667, 0.1106], ["Ga", 0.5, 0.5, 0.1106], ["Ga", 0.6667, 0.8333, 0.1106], ["Ga", 0.5, 0.0, 0.1106], ["Ga", 0.6667, 0.3333, 0.1106], ["Ga", 0.8333, 0.6667, 0.1106], ["Ga", 0.8333, 0.1667, 0.1106], ["N", 0.1667, 0.6667, 0.1242], ["N", 0.3333, 1.0, 0.1242], ["N", 0.1667, 0.1667, 0.1242], ["N", 0.3333, 0.5, 0.1242], ["N", 0.5, 0.8333, 0.1242], ["N", 0.5, 0.3333, 0.1242], ["N", 0.6667, 0.6667, 0.1242], ["N", 0.8333, 1.0, 0.1242], ["N", 0.6667, 0.1667, 0.1242], ["N", 0.8333, 0.5, 0.1242], ["N", 0.0, 0.8333, 0.1242], ["N", 1.0, 0.3333, 0.1242], ["Ga", 0.1667, 0.6667, 0.1659], ["Ga", 0.3333, 1.0, 0.1659], ["Ga", 0.1667, 0.1667, 0.1659], ["Ga", 0.3333, 0.5, 0.1659], ["Ga", 0.5, 0.8333, 0.1659], ["Ga", 0.5, 0.3333, 0.1659], ["Ga", 0.6667, 0.6667, 0.1659], ["Ga", 0.8333, 1.0, 0.1659], ["Ga", 0.6667, 0.1667, 0.1659], ["Ga", 0.8333, 0.5, 0.1659], ["Ga", 0.0, 0.8333, 0.1659], ["Ga", 1.0, 0.3333, 0.1659], ["N", 0.0, 0.5, 0.1795], ["N", 0.1667, 0.8333, 0.1795], ["N", 0.0, 0.0, 0.1795], ["N", 0.1667, 0.3333, 0.1795], ["N", 0.3333, 0.6667, 0.1795], ["N", 0.3333, 0.1667, 0.1795], ["N", 0.5, 0.5, 0.1795], ["N", 0.6667, 0.8333, 0.1795], ["N", 0.5, 0.0, 0.1795], ["N", 0.6667, 0.3333, 0.1795], ["N", 0.8333, 0.6667, 0.1795], ["N", 0.8333, 0.1667, 0.1795], ["Ga", 0.0, 0.5, 0.2212], ["Ga", 0.1667, 0.8333, 0.2212], ["Ga", 0.0, 0.0, 0.2212], ["Ga", 0.1667, 0.3333, 0.2212], ["Ga", 0.3333, 0.6667, 0.2212], ["Ga", 0.3333, 0.1667, 0.2212], ["Ga", 0.5, 0.5, 0.2212], ["Ga", 0.6667, 0.8333, 0.2212], ["Ga", 0.5, 0.0, 0.2212], ["Ga", 0.6667, 0.3333, 0.2212], ["Ga", 0.8333, 0.6667, 0.2212], ["Ga", 0.8333, 0.1667, 0.2212], ["N", 0.1667, 0.6667, 0.2348], ["N", 0.3333, 1.0, 0.2348], ["N", 0.1667, 0.1667, 0.2348], ["N", 0.3333, 0.5, 0.2348], ["N", 0.5, 0.8333, 0.2348], ["N", 0.5, 0.3333, 0.2348], ["N", 0.6667, 0.6667, 0.2348], ["N", 0.8333, 1.0, 0.2348], ["N", 0.6667, 0.1667, 0.2348], ["N", 0.8333, 0.5, 0.2348], ["N", 0.0, 0.8333, 0.2348], ["N", 1.0, 0.3333, 0.2348], ["H", 0.3333, 1.0, 0.2565], ["H", 0.1667, 0.1667, 0.2565], ["H", 0.3333, 0.5, 0.2565], ["H", 0.5, 0.8333, 0.2565], ["H", 0.6667, 0.6667, 0.2565], ["H", 0.6667, 0.1667, 0.2565], ["H", 0.8333, 0.5, 0.2565], ["H", 0.0, 0.8333, 0.2565], ["H", 1.0, 0.3333, 0.2565], ["Si", 0.8217, 0.4795, 0.6496], ["O", 0.0603, 0.0738, 0.7589], ["O", 0.4635, 0.9679, 0.9546], ["O", 0.4233, 0.2443, 0.7359], ["Si", 0.9846, 0.3217, 0.648], ["O", 0.8776, 0.2802, 0.8336], ["O", 0.4802, 0.7454, 0.7697], ["O", 0.0161, 0.053, 0.9627], ["O", 0.8649, 0.4873, 0.9197], ["O", 0.4177, 0.1298, 0.7835], ["O", 0.2488, 0.3971, 0.8546], ["La", 0.1434, 0.9328, 0.6857], ["O", 0.4452, 0.842, 0.8192], ["O", 0.0409, 0.6254, 0.8782], ["Si", 0.5685, 0.7594, 0.8922], ["O", 0.2516, 0.8147, 0.9148], ["La", 0.9923, 0.5289, 0.7249], ["O", 0.1259, 0.3435, 0.6342], ["Si", 0.4637, 0.7276, 0.6506], ["O", 0.6295, 0.6717, 0.9098], ["O", 0.1691, 0.7788, 0.7118], ["O", 0.6641, 0.6932, 0.7124], ["O", 0.9466, 0.5436, 0.775], ["La", 0.0054, 0.1693, 0.7189], ["O", 0.401, 0.6613, 0.7197], ["La", 0.6635, 0.243, 0.9209], ["O", 0.7906, 0.1824, 0.7823], ["O", 0.9385, 0.8898, 0.8039], ["O", 0.7956, 0.1653, 0.8896], ["O", 0.6953, 0.8932, 0.8756], ["Si", 0.8154, 0.7414, 0.7293], ["O", 0.7778, 0.7666, 0.7613], ["La", 0.7954, 0.5742, 0.8839], ["O", 0.9775, 0.3197, 0.6813], ["Si", 0.8331, 0.0416, 0.8862], ["Si", 0.9275, 0.2544, 0.8036], ["O", 0.1311, 0.3859, 0.7338], ["O", 0.5006, 0.3187, 0.6808], ["O", 0.5151, 0.4652, 0.8408], ["Si", 0.3135, 0.0645, 0.8106], ["O", 0.8431, 0.6267, 0.6378], ["O", 0.6621, 0.3504, 0.6356], ["O", 0.2266, 0.1783, 0.6981], ["Si", 0.874, 0.5153, 0.9531], ["O", 0.1593, 0.638, 0.8185], ["O", 0.3301, 0.6396, 0.6317], ["Si", 0.6054, 0.4587, 0.8134], ["O", 0.8652, 0.9979, 0.9172], ["O", 0.0653, 0.4011, 0.7929], ["O", 0.4348, 0.8312, 0.6703], ["Si", 0.385, 0.2888, 0.7059], ["O", 0.2835, 0.8204, 0.86], ["La", 0.0284, 0.3987, 0.8744], ["O", 0.3746, 0.4775, 0.9212], ["O", 0.4082, 0.5899, 0.8143], ["Si", 0.4197, 0.9087, 0.9212], ["O", 0.0057, 0.5088, 0.9654], ["Si", 0.4982, 0.6125, 0.7052], ["Si", 0.7176, 0.1981, 0.7534], ["La", 0.3064, 0.4876, 0.7613], ["O", 0.6539, 0.3493, 0.8186], ["O", 0.187, 0.0999, 0.8095], ["O", 0.8352, 0.2672, 0.729], ["O", 0.1764, 0.1742, 0.9151], ["Si", 0.246, 0.4732, 0.939], ["O", 0.4892, 0.8109, 0.9135], ["Si", 0.2815, 0.7955, 0.8266], ["O", 0.8122, 0.4356, 0.6815], ["O", 0.6717, 0.8139, 0.809], ["O", 0.8557, 0.6257, 0.7251], ["O", 0.5044, 0.466, 0.634], ["Si", 0.1628, 0.786, 0.8845], ["O", 0.5096, 0.6417, 0.6715], ["Si", 0.1763, 0.1732, 0.9482], ["O", 0.2932, 0.149, 0.9629], ["Si", 0.507, 0.7539, 0.8028], ["O", 0.5506, 0.533, 0.9622], ["O", 0.982, 0.145, 0.8059], ["O", 0.9876, 0.9603, 0.6406], ["O", 0.7357, 0.6187, 0.8093], ["O", 0.9688, 0.0986, 0.8667], ["La", 0.1851, 0.1221, 0.8692], ["O", 0.4187, 0.4478, 0.7137], ["La", 0.7884, 0.8576, 0.6679], ["O", 0.4883, 0.0447, 0.9006], ["O", 0.2493, 0.8969, 0.8067], ["La", 0.3761, 0.8428, 0.7364], ["O", 0.2042, 0.6338, 0.7637], ["O", 0.2354, 0.865, 0.6397], ["O", 0.8245, 0.1351, 0.9606], ["Si", 0.5053, 0.2743, 0.7659], ["O", 0.5882, 0.424, 0.9139], ["Si", 0.3903, 0.9398, 0.6556], ["O", 0.3738, 0.1867, 0.6341], ["O", 0.7817, 0.0279, 0.6903], ["La", 0.6967, 0.1685, 0.6865], ["Si", 0.782, 0.771, 0.7956], ["O", 0.5933, 0.0597, 0.7385], ["O", 0.2981, 0.6017, 0.9608], ["Si", 0.0843, 0.5602, 0.7883], ["Si", 0.5354, 0.5208, 0.9283], ["O", 0.4671, 0.653, 0.8676], ["O", 0.9235, 0.8808, 0.7105], ["O", 0.8719, 0.6556, 0.9622], ["O", 0.7245, 0.3541, 0.8752], ["O", 0.5072, 0.4062, 0.7832], ["Si", 0.4995, 0.3295, 0.6465], ["O", 0.1911, 0.3252, 0.9612], ["O", 0.7272, 0.3728, 0.9646], ["O", 0.7435, 0.8613, 0.964], ["O", 0.1242, 0.4377, 0.9171], ["O", 0.5177, 0.0294, 0.6339], ["Si", 0.0393, 0.0498, 0.7921], ["Si", 0.401, 0.5188, 0.8462], ["O", 0.9509, 0.4557, 0.6348], ["O", 0.6599, 0.306, 0.7592], ["O", 0.3927, 0.0259, 0.6834], ["O", 0.8422, 0.1863, 0.6356], ["Si", 0.8508, 0.0094, 0.9504], ["La", 0.6323, 0.1723, 0.8468], ["O", 0.0999, 0.8884, 0.8807], ["O", 0.3864, 0.1187, 0.8408], ["O", 0.6115, 0.8181, 0.633]]}, "structure_after_r2scan": {"lattice_angstrom": [[9.567, 5.524, 0.0], [-9.567, 5.524, 0.0], [0.0, 0.0, 46.974]], "sites_fractional": [["Ga", 0.9955, 0.4954, 0.5947], ["Ga", 0.1754, 0.8368, 0.6005], ["Ga", 0.9982, 0.9946, 0.6024], ["Ga", 0.163, 0.333, 0.5975], ["Ga", 0.3288, 0.6603, 0.5939], ["Ga", 0.3332, 0.1663, 0.5965], ["Ga", 0.4986, 0.4962, 0.5959], ["Ga", 0.657, 0.8296, 0.5952], ["Ga", 0.5007, 0.0022, 0.5958], ["Ga", 0.6633, 0.3302, 0.5941], ["Ga", 0.8356, 0.6647, 0.5983], ["Ga", 0.8318, 0.1643, 0.5966], ["N", 0.1618, 0.6657, 0.5842], ["N", 0.3324, 0.9998, 0.5832], ["N", 0.1621, 0.163, 0.5855], ["N", 0.3318, 0.4938, 0.5824], ["N", 0.4936, 0.8326, 0.5817], ["N", 0.4993, 0.3309, 0.5816], ["N", 0.6685, 0.6659, 0.5843], ["N", 0.8315, 0.9954, 0.585], ["N", 0.6677, 0.1667, 0.5827], ["N", 0.8302, 0.498, 0.5827], ["N", 0.0045, 0.8316, 0.586], ["N", 0.997, 0.3313, 0.5819], ["Ga", 0.1657, 0.6678, 0.5422], ["Ga", 0.3326, 0.9996, 0.5421], ["Ga", 0.1652, 0.1656, 0.5432], ["Ga", 0.3328, 0.4982, 0.5415], ["Ga", 0.4994, 0.8338, 0.541], ["Ga", 0.4994, 0.3328, 0.541], ["Ga", 0.6675, 0.6664, 0.5423], ["Ga", 0.8344, 0.9997, 0.5429], ["Ga", 0.6671, 0.1665, 0.5414], ["Ga", 0.8329, 0.5003, 0.5414], ["Ga", 0.0014, 0.8339, 0.5436], ["Ga", 0.9998, 0.3329, 0.5413], ["N", 0.0, 0.5, 0.5284], ["N", 0.1667, 0.8333, 0.5284], ["N", 0.0, 0.0, 0.5284], ["N", 0.1667, 0.3333, 0.5284], ["N", 0.3333, 0.6667, 0.5284], ["N", 0.3333, 0.1667, 0.5284], ["N", 0.5, 0.5, 0.5284], ["N", 0.6667, 0.8333, 0.5284], ["N", 0.5, 0.0, 0.5284], ["N", 0.6667, 0.3333, 0.5284], ["N", 0.8333, 0.6667, 0.5284], ["N", 0.8333, 0.1667, 0.5284], ["Ga", 0.0, 0.5, 0.4867], ["Ga", 0.1667, 0.8333, 0.4867], ["Ga", 0.0, 0.0, 0.4867], ["Ga", 0.1667, 0.3333, 0.4867], ["Ga", 0.3333, 0.6667, 0.4867], ["Ga", 0.3333, 0.1667, 0.4867], ["Ga", 0.5, 0.5, 0.4867], ["Ga", 0.6667, 0.8333, 0.4867], ["Ga", 0.5, 0.0, 0.4867], ["Ga", 0.6667, 0.3333, 0.4867], ["Ga", 0.8333, 0.6667, 0.4867], ["Ga", 0.8333, 0.1667, 0.4867], ["N", 0.1667, 0.6667, 0.4731], ["N", 0.3333, 1.0, 0.4731], ["N", 0.1667, 0.1667, 0.4731], ["N", 0.3333, 0.5, 0.4731], ["N", 0.5, 0.8333, 0.4731], ["N", 0.5, 0.3333, 0.4731], ["N", 0.6667, 0.6667, 0.4731], ["N", 0.8333, 1.0, 0.4731], ["N", 0.6667, 0.1667, 0.4731], ["N", 0.8333, 0.5, 0.4731], ["N", 0.0, 0.8333, 0.4731], ["N", 1.0, 0.3333, 0.4731], ["Ga", 0.1667, 0.6667, 0.4314], ["Ga", 0.3333, 1.0, 0.4314], ["Ga", 0.1667, 0.1667, 0.4314], ["Ga", 0.3333, 0.5, 0.4314], ["Ga", 0.5, 0.8333, 0.4314], ["Ga", 0.5, 0.3333, 0.4314], ["Ga", 0.6667, 0.6667, 0.4314], ["Ga", 0.8333, 1.0, 0.4314], ["Ga", 0.6667, 0.1667, 0.4314], ["Ga", 0.8333, 0.5, 0.4314], ["Ga", 0.0, 0.8333, 0.4314], ["Ga", 1.0, 0.3333, 0.4314], ["N", 0.0, 0.5, 0.4178], ["N", 0.1667, 0.8333, 0.4178], ["N", 0.0, 0.0, 0.4178], ["N", 0.1667, 0.3333, 0.4178], ["N", 0.3333, 0.6667, 0.4178], ["N", 0.3333, 0.1667, 0.4178], ["N", 0.5, 0.5, 0.4178], ["N", 0.6667, 0.8333, 0.4178], ["N", 0.5, 0.0, 0.4178], ["N", 0.6667, 0.3333, 0.4178], ["N", 0.8333, 0.6667, 0.4178], ["N", 0.8333, 0.1667, 0.4178], ["Ga", 0.0, 0.5, 0.3761], ["Ga", 0.1667, 0.8333, 0.3761], ["Ga", 0.0, 0.0, 0.3761], ["Ga", 0.1667, 0.3333, 0.3761], ["Ga", 0.3333, 0.6667, 0.3761], ["Ga", 0.3333, 0.1667, 0.3761], ["Ga", 0.5, 0.5, 0.3761], ["Ga", 0.6667, 0.8333, 0.3761], ["Ga", 0.5, 0.0, 0.3761], ["Ga", 0.6667, 0.3333, 0.3761], ["Ga", 0.8333, 0.6667, 0.3761], ["Ga", 0.8333, 0.1667, 0.3761], ["N", 0.1667, 0.6667, 0.3625], ["N", 0.3333, 1.0, 0.3625], ["N", 0.1667, 0.1667, 0.3625], ["N", 0.3333, 0.5, 0.3625], ["N", 0.5, 0.8333, 0.3625], ["N", 0.5, 0.3333, 0.3625], ["N", 0.6667, 0.6667, 0.3625], ["N", 0.8333, 1.0, 0.3625], ["N", 0.6667, 0.1667, 0.3625], ["N", 0.8333, 0.5, 0.3625], ["N", 0.0, 0.8333, 0.3625], ["N", 1.0, 0.3333, 0.3625], ["H", 0.3333, 1.0, 0.3408], ["H", 0.1667, 0.1667, 0.3408], ["H", 0.3333, 0.5, 0.3408], ["H", 0.5, 0.8333, 0.3408], ["H", 0.6667, 0.6667, 0.3408], ["H", 0.6667, 0.1667, 0.3408], ["H", 0.8333, 0.5, 0.3408], ["H", 0.0, 0.8333, 0.3408], ["H", 1.0, 0.3333, 0.3408], ["Ga", 0.002, 0.5019, 0.0028], ["Ga", 0.1679, 0.8333, 0.0055], ["Ga", 0.0023, 0.0062, 0.0029], ["Ga", 0.1704, 0.3363, 0.0022], ["Ga", 0.3327, 0.6594, 0.9978], ["Ga", 0.3333, 0.1676, 0.0008], ["Ga", 0.507, 0.5049, 0.9995], ["Ga", 0.6743, 0.8345, 0.9999], ["Ga", 0.4948, 0.992, 0.9945], ["Ga", 0.673, 0.3379, 0.0018], ["Ga", 0.8337, 0.6665, 0.9996], ["Ga", 0.8326, 0.1675, 0.0002], ["N", 0.1731, 0.67, 0.0143], ["N", 0.3367, 0.0005, 0.0129], ["N", 0.1691, 0.1697, 0.0155], ["N", 0.3383, 0.4998, 0.0143], ["N", 0.5006, 0.8304, 0.0107], ["N", 0.5019, 0.3341, 0.013], ["N", 0.6721, 0.6695, 0.0145], ["N", 0.8362, 0.004, 0.0155], ["N", 0.6605, 0.1608, 0.012], ["N", 0.8365, 0.5038, 0.0164], ["N", 0.0023, 0.8373, 0.0133], ["N", 0.0016, 0.3329, 0.0141], ["Ga", 0.1681, 0.6661, 0.0559], ["Ga", 0.3361, 0.0016, 0.0552], ["Ga", 0.1671, 0.1675, 0.0562], ["Ga", 0.3348, 0.5005, 0.0553], ["Ga", 0.5, 0.8333, 0.0535], ["Ga", 0.5006, 0.3345, 0.0548], ["Ga", 0.6674, 0.6671, 0.0553], ["Ga", 0.833, 0.0005, 0.056], ["Ga", 0.6651, 0.1649, 0.0542], ["Ga", 0.8333, 0.5007, 0.0564], ["Ga", 0.9985, 0.8331, 0.0557], ["Ga", 0.9996, 0.3322, 0.0555], ["N", 0.0, 0.5, 0.0689], ["N", 0.1667, 0.8333, 0.0689], ["N", 0.0, 0.0, 0.0689], ["N", 0.1667, 0.3333, 0.0689], ["N", 0.3333, 0.6667, 0.0689], ["N", 0.3333, 0.1667, 0.0689], ["N", 0.5, 0.5, 0.0689], ["N", 0.6667, 0.8333, 0.0689], ["N", 0.5, 0.0, 0.0689], ["N", 0.6667, 0.3333, 0.0689], ["N", 0.8333, 0.6667, 0.0689], ["N", 0.8333, 0.1667, 0.0689], ["Ga", 0.0, 0.5, 0.1106], ["Ga", 0.1667, 0.8333, 0.1106], ["Ga", 0.0, 0.0, 0.1106], ["Ga", 0.1667, 0.3333, 0.1106], ["Ga", 0.3333, 0.6667, 0.1106], ["Ga", 0.3333, 0.1667, 0.1106], ["Ga", 0.5, 0.5, 0.1106], ["Ga", 0.6667, 0.8333, 0.1106], ["Ga", 0.5, 0.0, 0.1106], ["Ga", 0.6667, 0.3333, 0.1106], ["Ga", 0.8333, 0.6667, 0.1106], ["Ga", 0.8333, 0.1667, 0.1106], ["N", 0.1667, 0.6667, 0.1242], ["N", 0.3333, 1.0, 0.1242], ["N", 0.1667, 0.1667, 0.1242], ["N", 0.3333, 0.5, 0.1242], ["N", 0.5, 0.8333, 0.1242], ["N", 0.5, 0.3333, 0.1242], ["N", 0.6667, 0.6667, 0.1242], ["N", 0.8333, 1.0, 0.1242], ["N", 0.6667, 0.1667, 0.1242], ["N", 0.8333, 0.5, 0.1242], ["N", 0.0, 0.8333, 0.1242], ["N", 1.0, 0.3333, 0.1242], ["Ga", 0.1667, 0.6667, 0.1659], ["Ga", 0.3333, 1.0, 0.1659], ["Ga", 0.1667, 0.1667, 0.1659], ["Ga", 0.3333, 0.5, 0.1659], ["Ga", 0.5, 0.8333, 0.1659], ["Ga", 0.5, 0.3333, 0.1659], ["Ga", 0.6667, 0.6667, 0.1659], ["Ga", 0.8333, 1.0, 0.1659], ["Ga", 0.6667, 0.1667, 0.1659], ["Ga", 0.8333, 0.5, 0.1659], ["Ga", 0.0, 0.8333, 0.1659], ["Ga", 1.0, 0.3333, 0.1659], ["N", 0.0, 0.5, 0.1795], ["N", 0.1667, 0.8333, 0.1795], ["N", 0.0, 0.0, 0.1795], ["N", 0.1667, 0.3333, 0.1795], ["N", 0.3333, 0.6667, 0.1795], ["N", 0.3333, 0.1667, 0.1795], ["N", 0.5, 0.5, 0.1795], ["N", 0.6667, 0.8333, 0.1795], ["N", 0.5, 0.0, 0.1795], ["N", 0.6667, 0.3333, 0.1795], ["N", 0.8333, 0.6667, 0.1795], ["N", 0.8333, 0.1667, 0.1795], ["Ga", 0.0, 0.5, 0.2212], ["Ga", 0.1667, 0.8333, 0.2212], ["Ga", 0.0, 0.0, 0.2212], ["Ga", 0.1667, 0.3333, 0.2212], ["Ga", 0.3333, 0.6667, 0.2212], ["Ga", 0.3333, 0.1667, 0.2212], ["Ga", 0.5, 0.5, 0.2212], ["Ga", 0.6667, 0.8333, 0.2212], ["Ga", 0.5, 0.0, 0.2212], ["Ga", 0.6667, 0.3333, 0.2212], ["Ga", 0.8333, 0.6667, 0.2212], ["Ga", 0.8333, 0.1667, 0.2212], ["N", 0.1667, 0.6667, 0.2348], ["N", 0.3333, 1.0, 0.2348], ["N", 0.1667, 0.1667, 0.2348], ["N", 0.3333, 0.5, 0.2348], ["N", 0.5, 0.8333, 0.2348], ["N", 0.5, 0.3333, 0.2348], ["N", 0.6667, 0.6667, 0.2348], ["N", 0.8333, 1.0, 0.2348], ["N", 0.6667, 0.1667, 0.2348], ["N", 0.8333, 0.5, 0.2348], ["N", 0.0, 0.8333, 0.2348], ["N", 1.0, 0.3333, 0.2348], ["H", 0.3333, 1.0, 0.2565], ["H", 0.1667, 0.1667, 0.2565], ["H", 0.3333, 0.5, 0.2565], ["H", 0.5, 0.8333, 0.2565], ["H", 0.6667, 0.6667, 0.2565], ["H", 0.6667, 0.1667, 0.2565], ["H", 0.8333, 0.5, 0.2565], ["H", 0.0, 0.8333, 0.2565], ["H", 1.0, 0.3333, 0.2565], ["Si", 0.8206, 0.4827, 0.6497], ["O", 0.0527, 0.0888, 0.7603], ["O", 0.4492, 0.9655, 0.956], ["O", 0.4192, 0.2446, 0.7361], ["Si", 0.9801, 0.3207, 0.6482], ["O", 0.8729, 0.2986, 0.8338], ["O", 0.4692, 0.7603, 0.7702], ["O", 0.0141, 0.0538, 0.9626], ["O", 0.8568, 0.4891, 0.9191], ["O", 0.4095, 0.1376, 0.7847], ["O", 0.2387, 0.4123, 0.8553], ["La", 0.1411, 0.9441, 0.6851], ["O", 0.4373, 0.858, 0.8201], ["O", 0.0279, 0.6404, 0.879], ["Si", 0.5598, 0.7714, 0.8924], ["O", 0.2371, 0.8195, 0.916], ["La", 0.9836, 0.5431, 0.7267], ["O", 0.1224, 0.343, 0.6346], ["Si", 0.4558, 0.7211, 0.6508], ["O", 0.6232, 0.686, 0.9102], ["O", 0.158, 0.7888, 0.7115], ["O", 0.6593, 0.7096, 0.7124], ["O", 0.9361, 0.55, 0.7771], ["La", 0.001, 0.1811, 0.7197], ["O", 0.3947, 0.6669, 0.7202], ["La", 0.6443, 0.2519, 0.9197], ["O", 0.7846, 0.1917, 0.7833], ["O", 0.9287, 0.9013, 0.805], ["O", 0.7831, 0.1764, 0.8908], ["O", 0.6859, 0.9073, 0.8764], ["Si", 0.8078, 0.7535, 0.73], ["O", 0.7716, 0.7883, 0.7613], ["La", 0.7842, 0.5827, 0.8833], ["O", 0.9702, 0.3224, 0.6814], ["Si", 0.8236, 0.0553, 0.8869], ["Si", 0.9235, 0.2682, 0.8042], ["O", 0.1264, 0.396, 0.7344], ["O", 0.4984, 0.3248, 0.6815], ["O", 0.5018, 0.4749, 0.8404], ["Si", 0.3039, 0.0739, 0.8117], ["O", 0.8448, 0.6292, 0.6372], ["O", 0.6601, 0.3524, 0.6362], ["O", 0.2255, 0.191, 0.6984], ["Si", 0.868, 0.5157, 0.9524], ["O", 0.1534, 0.6478, 0.8194], ["O", 0.3223, 0.636, 0.6317], ["Si", 0.5933, 0.4712, 0.8129], ["O", 0.8598, 0.008, 0.9172], ["O", 0.062, 0.4127, 0.793], ["O", 0.4292, 0.8273, 0.6701], ["Si", 0.3841, 0.2977, 0.7069], ["O", 0.2748, 0.8265, 0.8613], ["La", 0.0151, 0.4088, 0.8756], ["O", 0.3682, 0.4863, 0.9215], ["O", 0.3998, 0.6055, 0.8147], ["Si", 0.4058, 0.912, 0.9222], ["O", 0.9992, 0.5091, 0.9651], ["Si", 0.493, 0.6184, 0.7062], ["Si", 0.7117, 0.2085, 0.7545], ["La", 0.3004, 0.5011, 0.7623], ["O", 0.6446, 0.3645, 0.8185], ["O", 0.1793, 0.1118, 0.8105], ["O", 0.83, 0.2795, 0.7301], ["O", 0.1758, 0.1806, 0.9155], ["Si", 0.2366, 0.4733, 0.9394], ["O", 0.4762, 0.8153, 0.9143], ["Si", 0.2721, 0.8062, 0.8277], ["O", 0.811, 0.4475, 0.682], ["O", 0.663, 0.8316, 0.8092], ["O", 0.8388, 0.6305, 0.7281], ["O", 0.503, 0.4681, 0.634], ["Si", 0.1539, 0.7993, 0.8852], ["O", 0.497, 0.6338, 0.6721], ["Si", 0.1737, 0.1752, 0.9484], ["O", 0.2908, 0.1509, 0.9631], ["Si", 0.4977, 0.7696, 0.8033], ["O", 0.5463, 0.5483, 0.9626], ["O", 0.9747, 0.1567, 0.8079], ["O", 0.982, 0.9613, 0.6407], ["O", 0.7204, 0.6319, 0.8086], ["O", 0.9599, 0.117, 0.8675], ["La", 0.1765, 0.1385, 0.8686], ["O", 0.4226, 0.4562, 0.7162], ["La", 0.7824, 0.8713, 0.6689], ["O", 0.4724, 0.0479, 0.9019], ["O", 0.2349, 0.9057, 0.8086], ["La", 0.3703, 0.8519, 0.7354], ["O", 0.1935, 0.6468, 0.7638], ["O", 0.2346, 0.8676, 0.6396], ["O", 0.8241, 0.1378, 0.9616], ["Si", 0.4973, 0.2811, 0.7667], ["O", 0.5828, 0.4388, 0.9146], ["Si", 0.3886, 0.9395, 0.6559], ["O", 0.3733, 0.1892, 0.6346], ["O", 0.7745, 0.0377, 0.6919], ["La", 0.6903, 0.1797, 0.6881], ["Si", 0.7718, 0.7868, 0.7956], ["O", 0.5876, 0.0713, 0.7392], ["O", 0.287, 0.6002, 0.9616], ["Si", 0.0774, 0.5714, 0.7891], ["Si", 0.5301, 0.5362, 0.9286], ["O", 0.461, 0.6648, 0.8679], ["O", 0.92, 0.8882, 0.7104], ["O", 0.867, 0.6561, 0.9622], ["O", 0.7085, 0.3621, 0.8748], ["O", 0.4939, 0.4133, 0.7829], ["Si", 0.4978, 0.3325, 0.6471], ["O", 0.1887, 0.3264, 0.9617], ["O", 0.721, 0.3744, 0.9644], ["O", 0.7421, 0.8645, 0.9638], ["O", 0.1113, 0.4321, 0.9184], ["O", 0.5167, 0.0285, 0.6343], ["Si", 0.0304, 0.0617, 0.7934], ["Si", 0.391, 0.5319, 0.8462], ["O", 0.9455, 0.453, 0.6347], ["O", 0.6536, 0.3152, 0.7611], ["O", 0.3937, 0.027, 0.6837], ["O", 0.8407, 0.1831, 0.6355], ["Si", 0.8491, 0.0133, 0.9505], ["La", 0.6249, 0.1843, 0.8447], ["O", 0.0986, 0.9074, 0.881], ["O", 0.3787, 0.1295, 0.8416], ["O", 0.6039, 0.8088, 0.6331]]}, "definitions": "The barrier for holes is the channel's valence edge less the insulator's, and that for electrons is the insulator's conduction edge less the channel's. By our own rule, the glass's valence edge passes over one filled level for every 20 anions, which in oxides usually puts it 0.2 to 0.7 eV under the highest, and with nitrogen can put it further. Its conduction edge passes over up to as many empty levels that are spread over fewer than ten atoms.", "run_times": ["r²SCAN and HSE06 on the channel's crystal (4 atoms): 11 s on 16 vCPUs (Intel Xeon).", "melt, quench and vibrations of the glass with PET-MAD, 6 runs (114 atoms): 1,766 to 1,977 s each on 4 vCPUs (AMD EPYC).", "r²SCAN relaxation of the glass in the DFT code, 6 runs (114 atoms): 134 to 541 s each on 16 vCPUs (AMD EPYC, Intel Xeon).", "levels of the glass in the DFT code, once with HSE06 and twice with dielectric-dependent PBE0, 6 runs (114 atoms): 305 to 503 s each on 16 vCPUs (AMD EPYC, Intel Xeon).", "melt and quench of the insulator on the channel with PET-MAD, 10 runs (291 atoms): 707 to 1,749 s each on 16 vCPUs (AMD EPYC, Intel Xeon).", "r²SCAN relaxation of the stack in the DFT code, 10 runs (381 atoms): 440 to 831 s each on 16 vCPUs (AMD EPYC, Intel Xeon)."]}